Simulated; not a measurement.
{"formula": "La2Ag4GaAl3", "space_group": "P-4m2", "property": "Bader charges", "method": {"name": "r²SCAN, with Bader's analysis of the density", "program": "our DFT code", "known_error": "In our tests on over 100 crystals, our DFT code's and VASP's mean charges of an element differed by 0.01 e in the median, and by about 0.3 e at most, in perchlorates, where our DFT code's match a calculation with all the electrons."}, "notes": ["Sites are numbered by element in the order of the structure's list, and are given only where an element's atoms differ by 0.05 e or more.", "A Bader charge is not an oxidation state: in a salt it's usually smaller, and in an alloy it also counts how the atoms share the space.", "Our own script averages the atoms' charges, and gives any maximum of the density on a bond between two like atoms of a non-metal or metalloid to those atoms.", "Electrons between the atoms, as in an electride, count as an atom's unless the density has a maximum there."], "structure": {"cell": {"a": 4.453, "c": 10.748}, "sites": [["La", "2g", 0, 0.5, 0.2534], ["Ag", "1a", 0, 0, 0], ["Ag", "1b", 0.5, 0.5, 0], ["Ag", "2g", 0, 0.5, 0.6305], ["Ga", "1c", 0.5, 0.5, 0.5], ["Al", "1d", 0, 0, 0.5], ["Al", "2g", 0, 0.5, 0.8697]], "relaxed_in": "r²SCAN", "starting_structure": "a calculated one from the Alexandria database"}, "values": {"mean_charges_e": {"La": 1.54, "Ag": -1.43, "Ga": -0.11, "Al": 0.92}, "charges_of_unlike_sites_e": {"Ag1": -1.28, "Ag2": -1.29, "Ag3": -1.58}, "mean_basin_volumes_Å3": {"La": 23.5, "Ag": 26.6, "Ga": 18.9, "Al": 13.7}}, "ground_state": {"method": "r²SCAN", "program": "our DFT code", "energy_above_hull_meV_per_atom": 62, "magnetic_order": "none"}, "run_times": {"this_property": ["Our DFT code, r²SCAN single point with Bader charges (10 atoms, 384 k-points): 32 s on 4 vCPUs (AMD EPYC)."]}}